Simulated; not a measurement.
{"formula": "AgAuZn3", "space_group": "Pnma", "property": "Bader charges", "method": {"name": "r²SCAN, with Bader's analysis of the density", "program": "our DFT code", "known_error": "In our tests on over 100 crystals, our DFT code's and VASP's mean charges of an element differed by 0.01 e in the median, and by about 0.3 e at most, in perchlorates, where our DFT code's match a calculation with all the electrons."}, "notes": ["Sites are numbered by element in the order of the structure's list, and are given only where an element's atoms differ by 0.05 e or more.", "A Bader charge is not an oxidation state: in a salt it's usually smaller, and in an alloy it also counts how the atoms share the space.", "Our own script averages the atoms' charges, and gives any maximum of the density on a bond between two like atoms of a non-metal or metalloid to those atoms.", "Electrons between the atoms, as in an electride, count as an atom's unless the density has a maximum there.", "The values leave out spin–orbit coupling."], "structure": {"cell": {"a": 8.911, "b": 2.89, "c": 12.217}, "sites": [["Ag", "4c", 0.1393, 0.25, 0.0306], ["Au", "4c", 0.1134, 0.25, 0.6451], ["Zn", "4c", 0.1183, 0.25, 0.4317], ["Zn", "4c", 0.3729, 0.25, 0.7348], ["Zn", "4c", 0.3782, 0.25, 0.3353]], "relaxed_in": "r²SCAN", "starting_structure": "a calculated one from the Alexandria database"}, "values": {"mean_charges_e": {"Ag": -0.08, "Au": -0.71, "Zn": 0.26}, "charges_of_unlike_sites_e": {"Zn1": 0.31, "Zn2": 0.25, "Zn3": 0.24}, "mean_basin_volumes_Å3": {"Ag": 17.5, "Au": 20.0, "Zn": 13.7}}, "ground_state": {"method": "r²SCAN", "program": "our DFT code", "energy_above_hull_meV_per_atom": 58, "magnetic_order": "none"}, "run_times": {"this_property": ["Our DFT code, r²SCAN single point with Bader charges (20 atoms, 288 k-points): 47 s on 16 vCPUs (Intel Xeon)."]}}